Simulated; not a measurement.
{"formula": "NbCuGa2", "space_group": "P4/mmm", "property": "optical response and colour of a metal", "method": {"name": "r²SCAN", "program": "dft", "known_error": "In our tests on 21 metals, its reflectance near 633 nm missed the measured one by 4 percentage points in the median, but by 19 to 28 in copper, TiN and AuAl₂, and in an earlier test by 38 in VN."}, "notes": ["The spectrum is that of independent particles, without local fields or spin–orbit coupling. The free electrons' damping isn't calculated, but taken as 0.1 eV. The transitions between bands are smeared by 0.1 eV, and their lifetimes, which would smooth peaks and dips, are left out.", "A reflectance is a flat surface's at normal incidence, and the colour is that of its mirror reflection in daylight. They and ε are means over polarisations. The film is free-standing and has that mean ε, and the sunlight is AM1.5G. The sphere is far smaller than the wavelength, and a value for a range is a mean over photon energy.", "r²SCAN puts the filled d bands of Cu too high, so any transitions from them begin too low, in a true metal by some tenths of an eV.", "The lowest plasmon is taken as the first energy at which ε₁ rises through zero with an ε₂ under 2, or under 5 if that zero is sharp. The strongest peak of energy loss can lie far higher. Over 8 eV ε₁ often grazes zero, so the plasmon can be many eV wide, and another zero could have counted. Its energy hasn't been tested against measurement."], "structure": {"cell": {"a": 3.943, "c": 3.772}, "sites": [["Nb", "1a", 0, 0, 0], ["Cu", "1c", 0.5, 0.5, 0], ["Ga", "2e", 0, 0.5, 0.5]], "relaxed_in": "r²SCAN", "starting_structure": "a calculated one from the Alexandria database"}, "values": {"unscreened_plasma_energy_of_free_electrons_eV": 5.04, "least_unscreened_plasma_energy_over_polarisations_eV": 4.95, "polarisation_of_plasmon_and_onset": "none, as they are those of the mean ε", "lowest_plasmon_eV": 16.31, "interband_onset_eV": null, "reflectance_percent": {"450 nm": 47, "550 nm": 46, "633 nm": 45, "650 nm": 45}, "permittivity_at_633_nm": {"ε1": 9.3, "ε2": 15}, "interband_ε2": {"0.5 eV": 17, "0.75 eV": 13, "1 eV": 11, "1.25 eV": 13, "1.5 eV": 13, "2 eV": 15, "3 eV": 17, "5 eV": 14}, "colour_CIELAB": {"L*": 73, "a*": 0, "b*": -1, "C*": 2}, "sunlight_absorbed_by_an_opaque_piece_percent": 50, "daylight_through_a_10_nm_film_percent": 27, "width_of_hyperbolic_range_eV": 0.0, "absorption_of_a_small_sphere_in_water_um2_per_um3": {"400 to 700 nm": 11, "700 to 1350 nm": 7.5}, "mean_interband_ε2_from_800_to_2500_nm": 13}, "ground_state": {"method": "r²SCAN", "program": "dft", "energy_above_hull_meV_per_atom": 14, "magnetic_order": "none"}, "notes_on_the_results": {"notes": ["The free electrons' plasma energy is 5.04 eV (5.0 across c and 5.2 along c). The mean ε₁ first rises through zero at 1.11 eV, but with an ε₂ of 13 that is too damped to count as a plasmon. The lowest zero that is sharp, or has little loss, is the plasmon at 16.31 eV.", "Up to 8 eV, the mean ε₂ of the transitions between bands has local peaks of 18 at 2.8 eV and 15 at 5.3 eV. It is already over 1 at 0.3 eV, the lowest energy that is looked at, so no onset is given. A clear window, in which it stays under 1 just above the plasmon, is looked for only where the plasmon lies under 5 eV.", "At 633 nm, depending on the polarisation, it reflects 43% across c and 49% along c, a contrast of 6 points.", "Between 0.5 and 5 eV, a small sphere of it in water absorbs with its most prominent peak at 1.08 eV, where its cross-section for each volume is 9.2 μm² per μm³ and ε is −1.8 + 11i for the polarisation that absorbs most. By 5 eV that cross-section has risen further, to 33. The sphere's plasmon needs ε₁ near −3.5 and a small ε₂.", "From 4.81 eV to 5.18 eV, ε₁ is negative for one polarisation and positive for another. But to count as hyperbolic it has to be larger in size than ε₂ in both, and no such range is 0.05 eV wide. Within that stretch it comes nearest at 5.04 eV, where ε is 2.1 + 15i across c and −0.55 + 14i along c."]}, "run_times": {"this_property": ["r²SCAN single point with independent-particle optics (4 atoms, 972 k-points, 24 empty bands): 3.5 min on 4 vCPUs (AMD EPYC)."]}}